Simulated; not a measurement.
{"formula": "SnI2", "space_group": "C2/m", "property": "surface energy and band edges", "of": {"face": "(1 0 0)", "terminations": ["I, with Sn at 2.09 Å beneath it as cut", "I, with I at 0.87 Å and Sn at 2.19 Å beneath it as cut"]}, "method": {"name": "r²SCAN+rVV10 on a slab, with HSE06 for the band edges that are marked so", "program": "dft", "known_error": "In our tests on ten faces, ionisation energies were on average 0.4 eV off in HSE06 and 0.8 in r²SCAN, and up to 1.1 and 1.7 too low (MgO), and seven faces' affinities 0.3 and 0.4 eV off on average, and up to 0.9 and 1.2; the surface energy is untested."}, "notes": ["Layers, chains or molecules can stay where the learned potential left them, with forces under the limit, so the outer atoms' moves are unsure.", "The cut isn't flat, but goes round some atoms.", "The cut breaks 2.1 Sn–I (3.19 Å) bonds per nm², besides 4.1 Sn–I (3.72 Å) contacts, for the two new faces together.", "The slab's two sides differ, so its energy and stress are their means, and any pair of numbers is in the order of the terminations.", "The slab is bare and stoichiometric. A learned potential (PET-OMat) chose its cut and starting positions, from which r²SCAN+rVV10 relaxed it, with its middle held. A reconstruction may have been missed.", "The remaining notes are on the crystal's structure and ground state.", "The gap of a halide in r²SCAN+rVV10 is typically 25 to 35% too narrow, by our tests.", "With spin–orbit coupling a gap in r²SCAN+rVV10 is usually too narrow, so it needn't be nearer the real one than the gap without."], "values": {"mean_surface_energy_J_per_m2": 0.2, "ionisation_energy_eV": [5.92, 5.73], "electron_affinity_eV": [4.1, 3.91], "ionisation_energy_hse06_eV": [6.17, 6.0], "electron_affinity_hse06_eV": [4.0, 3.83], "mean_tensile_surface_stress_averaged_over_directions_N_per_m": 0.2, "outer_atoms_move_out_from_slab_middle_A": [{"I": -0.2}, {"I": -0.02}]}, "measured": ["Measured on SnI2 (C2/m): ionisation energy 5.64 eV (film, UPS)."], "structure": {"cell": {"a": 14.224, "b": 4.447, "c": 10.924, "beta": 92.15}, "sites": [["Sn", "2a", 0, 0, 0], ["Sn", "4i", 0.267, 0, 0.308], ["I", "4i", 0.0787, 0, 0.7308], ["I", "4i", 0.3528, 0, 0.9224], ["I", "4i", 0.3604, 0, 0.5609]], "relaxed_in": "r²SCAN+rVV10", "starting_structure": "a calculated one from the Materials Project", "slab": {"atoms": 27, "thickness_A": 21.3, "surface_cell": {"a": 4.45, "b": 10.92, "gamma": 90.0}}}, "ground_state": {"method": "r²SCAN+rVV10", "program": "dft", "energy_above_hull_meV_per_atom": 0, "magnetic_order": "none"}, "notes_on_the_results": {"notes": ["The values leave out spin–orbit coupling, which takes the crystal's gap from 1.82 to 1.67 eV, and can move both band edges.", "Another cut of this face gives 0.19 J/m²."]}, "run_times": {"this_property": ["The learned potential PET-OMat, first guess at the structure, which DFT may not use (9 atoms): 7 s on 4 vCPUs (AMD EPYC).", "The learned potential PET-OMat, screening and relaxations of candidate slabs, 3 runs (at most 128 atoms): from 32 s (1 face) to 5.8 min (16 faces) on 16 vCPUs (AMD EPYC), summing to 7.4 min.", "r²SCAN+rVV10 relaxation in a fixed cell, 10 runs (cell with vacuum): from 17 s (9 atoms, 16 k-points, 7 steps) to 67 s (36 atoms, 6 k-points, 7 steps) on 16 vCPUs (AMD EPYC), summing to 6.0 min.", "r²SCAN+rVV10 single point, 11 runs: from 7 s (18 atoms, 3×3×3 k-mesh) to 45 s (54 atoms, 6 k-points, cell with vacuum) on 16 vCPUs (AMD EPYC), summing to 3.8 min.", "r²SCAN+rVV10 single point, 11 runs: from 9 s (9 atoms, 9 k-points, cell with vacuum) to 39 s (18 atoms, 15 k-points, cell with vacuum) on 4 vCPUs (AMD EPYC), summing to 3.9 min.", "r²SCAN+rVV10 single point with band energies, 5 runs (cell with vacuum): from 37 s (18 atoms, 15 k-points, bands at 32 k-points) to 2.0 min (54 atoms, 6 k-points, bands at 17 k-points) on 16 vCPUs (AMD EPYC), summing to 5.5 min.", "r²SCAN+rVV10 single point with band energies, 2 runs (9 atoms, bands at 1 k-point): 7 s (24 k-points) and 8 s (30 k-points) on 4 vCPUs (AMD EPYC).", "HSE06 single point with band energies (9 atoms, 30 k-points, bands at 7 k-points): 40 s on 16 vCPUs (AMD EPYC).", "HSE06 single point, 5 runs (cell with vacuum): from 15 s (9 atoms, 9 k-points) to 2.5 min (36 atoms, 4 k-points) on 16 vCPUs (AMD EPYC), summing to 5.0 min.", "Together these used 7.8 vCPU-hours.", "These runs were for 5 cuts of its faces together."]}}